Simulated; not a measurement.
{"formula": "Pt3Au", "space_group": "Pm-3m", "property": "electric field gradients and quadrupole couplings", "method": {"name": "r²SCAN", "program": "dft", "known_error": "These runs use's own PAW data, which differ from the ground state's."}, "notes": ["The gradients are for atoms at rest. Vzz is the tensor's principal value of largest size.", "Spin–orbit coupling is left out, which can move the gradients at and beside Pt and Au. In our tests it moved some heavy elements' by next to nothing, and Bi's in Bi₂Se₃ by over half.", "We haven't compared a gradient at Pt with measurement, so the known error doesn't cover it."], "caution": "The crystal's structure or ground state is in some doubt; see the notes after the results.", "values": {"sites": {"Pt": {"Vzz_1e21_V_per_m2": 4.05, "asymmetry": 0.0, "Vzz_axis": "along ⟨100⟩"}, "Au": {"Vzz_1e21_V_per_m2": 0.0}}}, "structure": {"cell": {"a": 3.982}, "sites": [["Pt", "3c", 0, 0.5, 0.5], ["Au", "1a", 0, 0, 0]], "relaxed_in": "r²SCAN", "starting_structure": "a calculated one from the Open Quantum Materials Database"}, "ground_state": {"method": "r²SCAN", "program": "dft", "energy_above_hull_meV_per_atom": 49, "magnetic_order": "none"}, "notes_on_the_results": {"notes": ["Among the atoms of Pt, Vzz lies along 3 different directions.", "By Löwdin's projections in the DFT code, Pt's d orbitals hold 9.02 electrons, and dxy + dx²−y² − (dxz + dyz)/2 − dz² is +0.09, with z along the axis of Vzz. These counts move charge from anions to cations, so they compare only between sites with like neighbours, and to about 0.03 electron. A positive imbalance makes Vzz more positive, but uneven p orbitals, which aren't counted, often outweigh it.", "The gradient at Pt is what is left of large parts that cancel.", "The remaining notes are on the crystal's structure and ground state.", "Another structure of this formula, one from Alexandria in space group R-3m, lies 19 meV per atom below the crystal."]}, "run_times": {"this_property": ["r²SCAN single point with electric field gradients (4 atoms, 16,384 k-points): 46 s on 4 vCPUs (Intel Xeon).", "r²SCAN single point with electric field gradients on a coarser k-mesh as a check (4 atoms, 6,912 k-points): 26 s on 4 vCPUs (Intel Xeon).", "r²SCAN single point (4 atoms, 3,456 k-points): 14 s on 4 vCPUs (Intel Xeon).", "Together these used 5.7 vCPU-minutes."]}}